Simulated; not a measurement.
{"formula": "MgZnO2", "space_group": "P3m1", "property": "point defect", "of": {"defect": "Al on Mg's site"}, "method": {"name": "HSE06 supercell at one k-point, with the atoms held where r²SCAN left them after a search in PBEsol, and corrected for its size", "program": "VASP 6.6.1, with our DFT code for the band gap and the permittivities, and pydefect 0.10.1 for the correction", "known_error": "Twenty donors' levels were 0.13 eV from measured ones on average, but the eight deeper than 0.1 eV were 0.3 off and the worst 1.2."}, "notes": ["Charges from +1 to −1 were calculated, in a supercell of 72 atoms whose images lie 9.8 Å apart. There, at one mean-value k-point, away from Γ, VASP relaxed eight defect structures with PBEsol, and then, with r²SCAN, the best at each charge that the defect held. A relaxation stops, often at its first step in the second functional, once it is predicted to gain under 4 meV more in the first or 8 meV in the second, and that gain is counted. One that runs out of steps may have up to 50 meV left. The size correction (after Kumagai and Oba) uses a static permittivity of 7.0 to 7.5 by axis.", "Only the nearest neighbours are listed, so longer bonds may be left out.", "The remaining notes are on the crystal's structure and ground state.", "The gap of an oxide of Zn, Cd, In or tetravalent Sn in r²SCAN is often half the real one."], "caution": "Some of these results are doubtful; see the notes after them.", "values": {"host_band_gap_eV": 3.54, "stable_charges": [1, 0], "transition_levels": [{"charges": "+1/0", "above_valence_band_eV": 3.46, "below_conduction_band_eV": 0.08, "kind": "shallow donor"}]}, "structure": {"cell": {"a": 3.261, "c": 5.128}, "sites": [["Mg", "1a", 0, 0, 0], ["Zn", "1b", "1/3", "2/3", 0.4939], ["O", "1a", 0, 0, 0.6131], ["O", "1b", "1/3", "2/3", 0.1078]], "relaxed_in": "r²SCAN", "starting_structure": "a calculated one from the Materials Project"}, "ground_state": {"method": "r²SCAN", "program": "our DFT code", "energy_above_hull_meV_per_atom": 53, "magnetic_order": "none"}, "notes_on_the_results": {"notes": ["VASP then ran HSE06 on two of the defect's structures and on the perfect cell, with the atoms held. Those are the states that were stable in r²SCAN or might become so, and the hybrid hasn't tested any other charge. The valence-band top is the perfect cell's highest level, moved by r²SCAN's step from its k-point to the true top, and the gap of 3.5 eV is HSE06's by our DFT code.", "As the Fermi level rises through the gap, the defect's charge goes from +1 to 0. (+1/0) is shallow: no deeper state of its electron was found, and a hydrogen-like model with a calculated band mass of 0.29 free-electron masses binds it by roughly 0.076 eV. No negative state was found to be stable in the gap.", "Counting from the valence-band top, the study from r²SCAN's energies, in the same gap, has (+1/0) shallow, about 0.076 eV from the conduction-band bottom by a hydrogen-like model.", "At a charge of +1, it has 4 O at 1.80 Å, where Mg had 4 O at 1.97 Å.", "In HSE06 some of the charge is in a band at a charge of 0, so that state is left out.", "At a charge of −1 the extra electrons spread widely from each of the search's usual starting structures that settled in PBEsol, whose conduction band lies too low. So four distorted starting structures were relaxed again at a k-point where that band lies 1.31 eV higher. None gave a settled structure with those electrons localised in the gap. A DX centre isn't ruled out.", "These further numbers aren't settled. A state at a charge of 0 isn't counted, since some of the charge is in a band. If it is counted, then by HSE06's own states, at +1 and 0, (+1/0) lies 0.26 eV inside the conduction band. The energy of so spread an electron depends on the cell. At its one k-point, the perfect crystal's lowest empty level lies 0.76 eV above the conduction-band bottom, and the electron gains up to 0.15 eV by exchange with itself.", "A shallow level's depth isn't the hybrid's own, since the model takes its mass and permittivity from the study in r²SCAN. HSE06 often makes so wide a gap too narrow, by a few tenths of an eV or, in the widest, by over 2 eV, so levels may lie further from one edge or both than is given, and one just inside the true gap may be missed.", "Another form of this crystal is 3 meV per atom lower, so this one may be unstable to a distortion that this supercell can't hold."]}, "run_times": {"this_property": ["Our DFT code, r²SCAN single point (4 atoms, 240 k-points): 5 s on 4 vCPUs (AMD EPYC).", "Our DFT code, HSE06 single point (4 atoms, 240 k-points): 8 s on 16 vCPUs (AMD EPYC).", "Our DFT code, r²SCAN single point with band energies (4 atoms, 450 k-points, bands at 4 k-points): 6 s on 4 vCPUs (AMD EPYC).", "Our DFT code, r²SCAN DFPT Γ-point phonons, permittivity and Born charges with their ground state (4 atoms, 384 k-points, further k-points of its own for the field's response): 30 s on 4 vCPUs (Intel Xeon Platinum 8488C).", "pydefect, finite-size charge corrections, 8 runs: 2 to 3 s each on 4 vCPUs, summing to 17 s.", "Its runs, timed or not, include those on the perfect crystal, and the semilocal search for the defect's structures."]}}